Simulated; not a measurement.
{"material": "β-Al₁.₅Ga₀.₅O₃/β-Ga₂O₃ on β-Al₀.₇₅Ga₁.₂₅O₃(010)", "family": "junctions of β-Ga₂O₃'s alloys", "design": {"substrate": "beta-Al0.75Ga1.25O3", "face": "010", "first": "beta-Al1.5Ga0.5O3", "second": "beta-Ga2O3"}, "junction": "β-Al₁.₅Ga₀.₅O₃/β-Ga₂O₃ on β-Al₀.₇₅Ga₁.₂₅O₃(010)", "structure": "β-gallia", "substrate": "β-Al₀.₇₅Ga₁.₂₅O₃", "face": "(010)", "method": {"program": "dft", "version": "0.2.0 for most permittivities and relaxations of superlattices", "settings": "PAW at 520 eV. Each layer is relaxed in r²SCAN as a strained bulk crystal. Its band edges are those of a dielectric-dependent hybrid, which is PBE0 with its share of exact exchange set once to the inverse of the layer's electronic permittivity in r²SCAN. r²SCAN adds the shifts from a finer k-mesh and from spin–orbit coupling. The potentials at the atoms of an r²SCAN superlattice line up the two layers, whose middles are held while the interfaces relax, and the barriers are the mean of its two interfaces'."}, "check_against_measurements": {"summary": "The barrier for electrons was compared with 10 measured junctions of β-(Al,Ga)₂O₃ on β-Ga₂O₃ (Bhuiyan et al., 2020, 2021 and 2023; Wakabayashi et al., 2018), each a valence offset from photoemission plus measured gaps, with up to 52% Al, which was rounded to eighths. Its mean error was 0.07 eV in a value and 0.12 eV in a change between two junctions, but nine of the ten come from one laboratory and are uncertain by 0.15 to 0.2 eV, and four are on (100), which isn't offered here since its calculated value depends by up to 0.2 eV on where the alloy's cell is cut. The barrier for holes, on which the type of alignment rests, failed its check, and the face's effect, alloys with In or more Al, other substrates and the gaps are unchecked.", "properties": {"barrier for electrons": {"bar": "met", "least_change_taken_as_resolved": "0.2 eV"}}, "failed": {"barrier for holes": "an error in a change of 0.133 eV, against a bar of 0.06 and 0.125 for predicting no change"}}, "warnings": "An alloy is one small ordered cell, the interfaces are undoped, and the atoms don't vibrate. Whether a layer could be grown, or would relax its strain, separate or take another structure, is untested.", "definitions": "The barrier for electrons is the second layer's conduction edge less the first's, and that for holes is the first's valence edge less the second's. Of the four methods, the last is the result, and the only one that the check against measurements speaks of. The substrate only sets the lattice in the plane. Strain is positive under tension, against a lattice that in an alloy is interpolated linearly between calculated ones.", "barriers_from_the_first_layer_into_the_second_eV": {"r²SCAN": {"electrons": -1.396, "holes": 0.267}, "HSE06": {"electrons": -1.323, "holes": 0.215}, "dielectric-dependent hybrid": {"electrons": -1.519, "holes": -0.138}, "that hybrid with spin–orbit coupling": {"electrons": -1.519, "holes": -0.138}}, "calculated_alignment": "straddling (type I)", "layers": [{"material": "β-Al₁.₅Ga₀.₅O₃", "is_an_ordered_model_of_an_alloy": true, "strains_along_the_cell_vectors_in_the_plane_percent": [1.25, 1.4], "principal_strains_in_the_plane_percent": [1.24, 1.46], "strain_along_the_growth_percent": -1.01, "mean_bonds_A": {"Al–O": 1.938, "Al–O in tetrahedra": 1.78, "Ga–O in tetrahedra": 1.846}, "electronic_permittivity_r2scan": 3.17, "share_of_exact_exchange": 0.316, "orbitals_of_the_edges_r2scan": {"valence": {"O 2p": 0.98, "Al 3p": 0.01}, "conduction": {"O 2s": 0.292, "O 2p": 0.088, "Al 3s": 0.256, "Al 3p": 0.016, "Ga 4s": 0.339, "Ga 4p": 0.009}}, "gap_eV": {"r²SCAN": 4.289, "HSE06": 5.418, "dielectric-dependent hybrid": 6.861, "that hybrid with spin–orbit coupling": 6.861}, "structure_before_relaxing_A": {"symbols": ["O", "O", "O", "O", "O", "O", "O", "O", "O", "O", "O", "O", "Al", "Al", "Al", "Al", "Al", "Al", "Ga", "Ga"], "cell": [[5.738, 0.0, 0.0], [-2.903396, 11.732079, 0.0], [0.0, 0.0, 2.918484]], "positions": [[0.15212, 1.935793, 0.0], [2.728206, 2.02965, 0.0], [0.034582, 5.819111, 0.0], [2.800022, 5.912968, 0.0], [0.106397, 9.70243, 0.0], [2.682484, 9.796286, 0.0], [4.25172, 0.046928, 1.459242], [1.558095, 3.83639, 1.459242], [4.134182, 3.930247, 1.459242], [-1.299578, 7.801833, 1.459242], [1.276508, 7.895689, 1.459242], [-1.417117, 11.685151, 1.459242], [2.949113, 3.988907, 0.0], [-0.114509, 7.743172, 0.0], [1.337189, 1.877133, 1.459242], [1.497415, 9.854947, 1.459242], [4.300404, 1.055887, 0.0], [-1.4658, 10.676192, 0.0], [-0.014102, 4.810153, 1.459242], [2.848706, 6.921927, 1.459242]]}, "structure_after_relaxing_A": {"symbols": ["O", "O", "O", "O", "O", "O", "O", "O", "O", "O", "O", "O", "Al", "Al", "Al", "Al", "Al", "Al", "Ga", "Ga"], "cell": [[5.738, 0.0, 0.0], [-2.903396, 11.732079, 0.0], [0.0, 0.0, 2.912342]], "positions": [[0.170007, 1.836134, 0.0], [2.750949, 2.001434, 0.0], [0.040668, 5.899632, 0.0], [2.793936, 5.832448, 0.0], [0.083655, 9.730645, 0.0], [2.664597, 9.895945, 0.0], [4.245933, 0.072703, 1.456171], [1.561879, 3.76636, 1.456171], [4.100002, 3.919476, 1.456171], [-1.265398, 7.812603, 1.456171], [1.272725, 7.965719, 1.456171], [-1.411329, 11.659376, 1.456171], [2.913899, 3.954294, 0.0], [-0.079295, 7.777785, 0.0], [1.363612, 1.808365, 1.456171], [1.470992, 9.923715, 1.456171], [4.309773, 1.061557, 0.0], [-1.47517, 10.670522, 0.0], [-0.019249, 4.791314, 1.456171], [2.853853, 6.940765, 1.456171]]}}, {"material": "β-Ga₂O₃", "is_an_ordered_model_of_an_alloy": false, "strains_along_the_cell_vectors_in_the_plane_percent": [-1.22, -1.37], "principal_strains_in_the_plane_percent": [-1.43, -1.21], "strain_along_the_growth_percent": 0.84, "mean_bonds_A": {"Ga–O": 1.988, "Ga–O in tetrahedra": 1.836}, "electronic_permittivity_r2scan": 3.75, "share_of_exact_exchange": 0.267, "orbitals_of_the_edges_r2scan": {"valence": {"O 2p": 0.985, "Ga 3d": 0.013}, "conduction": {"O 2s": 0.324, "O 2p": 0.011, "Ga 4s": 0.658, "Ga 4p": 0.007}}, "gap_eV": {"r²SCAN": 3.161, "HSE06": 4.311, "dielectric-dependent hybrid": 5.204, "that hybrid with spin–orbit coupling": 5.204}, "structure_before_relaxing_A": {"symbols": ["O", "O", "O", "O", "O", "O", "O", "O", "O", "O", "O", "O", "Ga", "Ga", "Ga", "Ga", "Ga", "Ga", "Ga", "Ga"], "cell": [[5.738, 0.0, 0.0], [-2.903396, 11.732079, 0.0], [0.0, 0.0, 3.063247]], "positions": [[0.15212, 1.935793, 0.0], [2.728206, 2.02965, 0.0], [0.034582, 5.819111, 0.0], [2.800022, 5.912968, 0.0], [0.106397, 9.70243, 0.0], [2.682484, 9.796286, 0.0], [4.25172, 0.046928, 1.531623], [1.558095, 3.83639, 1.531623], [4.134182, 3.930247, 1.531623], [-1.299578, 7.801833, 1.531623], [1.276508, 7.895689, 1.531623], [-1.417117, 11.685151, 1.531623], [2.949113, 3.988907, 0.0], [-0.114509, 7.743172, 0.0], [1.337189, 1.877133, 1.531623], [1.497415, 9.854947, 1.531623], [4.300404, 1.055887, 0.0], [-1.4658, 10.676192, 0.0], [-0.014102, 4.810153, 1.531623], [2.848706, 6.921927, 1.531623]]}, "structure_after_relaxing_A": {"symbols": ["O", "O", "O", "O", "O", "O", "O", "O", "O", "O", "O", "O", "Ga", "Ga", "Ga", "Ga", "Ga", "Ga", "Ga", "Ga"], "cell": [[5.738, 0.0, 0.0], [-2.903396, 11.732079, 0.0], [0.0, 0.0, 3.06445]], "positions": [[0.144521, 1.948609, 0.0], [2.720323, 2.024743, 0.0], [0.021279, 5.822645, 0.0], [2.813325, 5.909434, 0.0], [0.114281, 9.707337, 0.0], [2.690083, 9.783471, 0.0], [4.265023, 0.043394, 1.532225], [1.565979, 3.841297, 1.532225], [4.141781, 3.917431, 1.532225], [-1.307177, 7.814649, 1.532225], [1.268624, 7.890783, 1.532225], [-1.430419, 11.688685, 1.532225], [2.953961, 3.995037, 0.0], [-0.119357, 7.737042, 0.0], [1.332341, 1.871003, 1.532225], [1.502263, 9.861077, 1.532225], [4.296075, 1.054039, 0.0], [-1.461471, 10.67804, 0.0], [-0.009773, 4.812001, 1.532225], [2.844377, 6.920079, 1.532225]]}}], "superlattice": {"thicknesses_A": {"β-Al₁.₅Ga₀.₅O₃": 10.2, "β-Ga₂O₃": 10.7}, "atoms_held": [2, 5, 9, 12, 16, 19, 22, 25, 29, 32, 36, 39, 44, 47, 50, 53, 58, 61, 64, 67, 71, 74, 78, 81, 85, 88, 93, 96, 100, 103, 107, 110, 113, 116, 121, 124, 127, 130, 135, 138], "structure_before_relaxing_A": {"symbols": ["O", "O", "O", "O", "O", "O", "O", "O", "O", "O", "O", "O", "O", "O", "O", "O", "O", "O", "O", "O", "O", "O", "O", "O", "O", "O", "O", "O", "O", "O", "O", "O", "O", "O", "O", "O", "O", "O", "O", "O", "O", "O", "Al", "Al", "Al", "Al", "Al", "Al", "Al", "Al", "Al", "Al", "Al", "Al", "Al", "Al", "Al", "Al", "Al", "Al", "Al", "Al", "Al", "Ga", "Ga", "Ga", "Ga", "Ga", "Ga", "Ga", "O", "O", "O", "O", "O", "O", "O", "O", "O", "O", "O", "O", "O", "O", "O", "O", "O", "O", "O", "O", "O", "O", "O", "O", "O", "O", "O", "O", "O", "O", "O", "O", "O", "O", "O", "O", "O", "O", "O", "O", "O", "O", "Ga", "Ga", "Ga", "Ga", "Ga", "Ga", "Ga", "Ga", "Ga", "Ga", "Ga", "Ga", "Ga", "Ga", "Ga", "Ga", "Ga", "Ga", "Ga", "Ga", "Ga", "Ga", "Ga", "Ga", "Ga", "Ga", "Ga", "Ga"], "cell": [[5.738, 0.0, 0.0], [-2.903396, 11.732079, 0.0], [0.0, 0.0, 20.918772]], "positions": [[0.170007, 1.836134, 0.0], [0.170007, 1.836134, 2.912342], [0.170007, 1.836134, 5.824684], [0.170007, 1.836134, 8.737026], [2.750949, 2.001434, 2.912342], [2.750949, 2.001434, 5.824684], [2.750949, 2.001434, 8.737026], [0.040668, 5.899632, 0.0], [0.040668, 5.899632, 2.912342], [0.040668, 5.899632, 5.824684], [0.040668, 5.899632, 8.737026], [2.793936, 5.832448, 2.912342], [2.793936, 5.832448, 5.824684], [2.793936, 5.832448, 8.737026], [0.083655, 9.730645, 0.0], [0.083655, 9.730645, 2.912342], [0.083655, 9.730645, 5.824684], [0.083655, 9.730645, 8.737026], [2.664597, 9.895945, 2.912342], [2.664597, 9.895945, 5.824684], [2.664597, 9.895945, 8.737026], [4.245933, 0.072703, 1.456171], [4.245933, 0.072703, 4.368513], [4.245933, 0.072703, 7.280855], [1.561879, 3.76636, 1.456171], [1.561879, 3.76636, 4.368513], [1.561879, 3.76636, 7.280855], [1.561879, 3.76636, 10.193197], [4.100002, 3.919476, 1.456171], [4.100002, 3.919476, 4.368513], [4.100002, 3.919476, 7.280855], [-1.265398, 7.812603, 1.456171], [-1.265398, 7.812603, 4.368513], [-1.265398, 7.812603, 7.280855], [-1.265398, 7.812603, 10.193197], [1.272725, 7.965719, 1.456171], [1.272725, 7.965719, 4.368513], [1.272725, 7.965719, 7.280855], [-1.411329, 11.659376, 1.456171], [-1.411329, 11.659376, 4.368513], [-1.411329, 11.659376, 7.280855], [-1.411329, 11.659376, 10.193197], [2.913899, 3.954294, 0.0], [2.913899, 3.954294, 2.912342], [2.913899, 3.954294, 5.824684], [2.913899, 3.954294, 8.737026], [-0.079295, 7.777785, 2.912342], [-0.079295, 7.777785, 5.824684], [-0.079295, 7.777785, 8.737026], [1.363612, 1.808365, 1.456171], [1.363612, 1.808365, 4.368513], [1.363612, 1.808365, 7.280855], [1.470992, 9.923715, 1.456171], [1.470992, 9.923715, 4.368513], [1.470992, 9.923715, 7.280855], [1.470992, 9.923715, 10.193197], [4.309773, 1.061557, 0.0], [4.309773, 1.061557, 2.912342], [4.309773, 1.061557, 5.824684], [4.309773, 1.061557, 8.737026], [-1.47517, 10.670522, 2.912342], [-1.47517, 10.670522, 5.824684], [-1.47517, 10.670522, 8.737026], [-0.019249, 4.791314, 1.456171], [-0.019249, 4.791314, 4.368513], [-0.019249, 4.791314, 7.280855], [2.853853, 6.940765, 1.456171], [2.853853, 6.940765, 4.368513], [2.853853, 6.940765, 7.280855], [2.853853, 6.940765, 10.193197], [0.144521, 1.948609, 11.725422], [0.144521, 1.948609, 14.789872], [0.144521, 1.948609, 17.854322], [2.720323, 2.024743, 11.725422], [2.720323, 2.024743, 14.789872], [2.720323, 2.024743, 17.854322], [2.720323, 2.024743, -0.0], [0.021279, 5.822645, 11.725422], [0.021279, 5.822645, 14.789872], [0.021279, 5.822645, 17.854322], [2.813325, 5.909434, 11.725422], [2.813325, 5.909434, 14.789872], [2.813325, 5.909434, 17.854322], [2.813325, 5.909434, -0.0], [0.114281, 9.707337, 11.725422], [0.114281, 9.707337, 14.789872], [0.114281, 9.707337, 17.854322], [2.690083, 9.783471, 11.725422], [2.690083, 9.783471, 14.789872], [2.690083, 9.783471, 17.854322], [2.690083, 9.783471, -0.0], [4.265023, 0.043394, 10.193197], [4.265023, 0.043394, 13.257647], [4.265023, 0.043394, 16.322097], [4.265023, 0.043394, 19.386547], [1.565979, 3.841297, 13.257647], [1.565979, 3.841297, 16.322097], [1.565979, 3.841297, 19.386547], [4.141781, 3.917431, 10.193197], [4.141781, 3.917431, 13.257647], [4.141781, 3.917431, 16.322097], [4.141781, 3.917431, 19.386547], [-1.307177, 7.814649, 13.257647], [-1.307177, 7.814649, 16.322097], [-1.307177, 7.814649, 19.386547], [1.268624, 7.890783, 10.193197], [1.268624, 7.890783, 13.257647], [1.268624, 7.890783, 16.322097], [1.268624, 7.890783, 19.386547], [-1.430419, 11.688685, 13.257647], [-1.430419, 11.688685, 16.322097], [-1.430419, 11.688685, 19.386547], [2.953961, 3.995037, 11.725422], [2.953961, 3.995037, 14.789872], [2.953961, 3.995037, 17.854322], [-0.119357, 7.737042, 11.725422], [-0.119357, 7.737042, 14.789872], [-0.119357, 7.737042, 17.854322], [-0.119357, 7.737042, -0.0], [1.332341, 1.871003, 10.193197], [1.332341, 1.871003, 13.257647], [1.332341, 1.871003, 16.322097], [1.332341, 1.871003, 19.386547], [1.502263, 9.861077, 13.257647], [1.502263, 9.861077, 16.322097], [1.502263, 9.861077, 19.386547], [4.296075, 1.054039, 11.725422], [4.296075, 1.054039, 14.789872], [4.296075, 1.054039, 17.854322], [-1.461471, 10.67804, 11.725422], [-1.461471, 10.67804, 14.789872], [-1.461471, 10.67804, 17.854322], [-1.461471, 10.67804, -0.0], [-0.009773, 4.812001, 10.193197], [-0.009773, 4.812001, 13.257647], [-0.009773, 4.812001, 16.322097], [-0.009773, 4.812001, 19.386547], [2.844377, 6.920079, 13.257647], [2.844377, 6.920079, 16.322097], [2.844377, 6.920079, 19.386547]]}, "structure_after_relaxing_A": {"symbols": ["O", "O", "O", "O", "O", "O", "O", "O", "O", "O", "O", "O", "O", "O", "O", "O", "O", "O", "O", "O", "O", "O", "O", "O", "O", "O", "O", "O", "O", "O", "O", "O", "O", "O", "O", "O", "O", "O", "O", "O", "O", "O", "Al", "Al", "Al", "Al", "Al", "Al", "Al", "Al", "Al", "Al", "Al", "Al", "Al", "Al", "Al", "Al", "Al", "Al", "Al", "Al", "Al", "Ga", "Ga", "Ga", "Ga", "Ga", "Ga", "Ga", "O", "O", "O", "O", "O", "O", "O", "O", "O", "O", "O", "O", "O", "O", "O", "O", "O", "O", "O", "O", "O", "O", "O", "O", "O", "O", "O", "O", "O", "O", "O", "O", "O", "O", "O", "O", "O", "O", "O", "O", "O", "O", "Ga", "Ga", "Ga", "Ga", "Ga", "Ga", "Ga", "Ga", "Ga", "Ga", "Ga", "Ga", "Ga", "Ga", "Ga", "Ga", "Ga", "Ga", "Ga", "Ga", "Ga", "Ga", "Ga", "Ga", "Ga", "Ga", "Ga", "Ga"], "cell": [[5.738, 0.0, 0.0], [-2.903396, 11.732079, 0.0], [0.0, 0.0, 20.918772]], "positions": [[0.143453, 1.859803, 0.023027], [0.164482, 1.850439, 2.915188], [0.170007, 1.836134, 5.824684], [0.13086, 1.852981, 8.687911], [2.755445, 2.007803, 2.911341], [2.750949, 2.001434, 5.824684], [2.768949, 2.016285, 8.704434], [0.03125, 5.832225, -0.052415], [0.036434, 5.886157, 2.899287], [0.040668, 5.899632, 5.824684], [0.04153, 5.903254, 8.755808], [2.788565, 5.826193, 2.910938], [2.793936, 5.832448, 5.824684], [2.800866, 5.839909, 8.758607], [0.126249, 9.725806, 0.005156], [0.082718, 9.731475, 2.908562], [0.083655, 9.730645, 5.824684], [0.080216, 9.71921, 8.74479], [2.664743, 9.90351, 2.915581], [2.664597, 9.895945, 5.824684], [2.661209, 9.879461, 8.73925], [4.252571, 0.065994, 1.438323], [4.245933, 0.072703, 4.368513], [4.238949, 0.059721, 7.276036], [1.564223, 3.772571, 1.445808], [1.561879, 3.76636, 4.368513], [1.563187, 3.773941, 7.277864], [1.568057, 3.824462, 10.173924], [4.087036, 3.932651, 1.442236], [4.100002, 3.919476, 4.368513], [4.099178, 3.939133, 7.277854], [-1.296688, 7.805916, 1.494663], [-1.265398, 7.812603, 4.368513], [-1.264219, 7.809013, 7.282139], [-1.283597, 7.811704, 10.180067], [1.28255, 7.952707, 1.500841], [1.272725, 7.965719, 4.368513], [1.272611, 7.961476, 7.277972], [-1.406188, 11.707377, 1.496192], [-1.411329, 11.659376, 4.368513], [-1.414393, 11.654266, 7.287371], [-1.42191, 11.649428, 10.183077], [2.919706, 3.962133, -0.026706], [2.916889, 3.956373, 2.9118], [2.913899, 3.954294, 5.824684], [2.920833, 3.96663, 8.733413], [-0.076418, 7.765207, 2.918328], [-0.079295, 7.777785, 5.824684], [-0.077578, 7.772825, 8.737632], [1.365839, 1.835947, 1.461226], [1.363612, 1.808365, 4.368513], [1.3657, 1.811352, 7.270644], [1.467336, 9.909903, 1.471355], [1.470992, 9.923715, 4.368513], [1.47088, 9.916074, 7.278747], [1.469365, 9.88842, 10.197955], [4.299393, 1.066086, -0.01597], [4.311335, 1.056926, 2.903715], [4.309773, 1.061557, 5.824684], [4.294694, 1.045907, 8.733159], [-1.474106, 10.669563, 2.916116], [-1.47517, 10.670522, 5.824684], [-1.480175, 10.649657, 8.735448], [-0.024229, 4.773889, 1.441905], [-0.019249, 4.791314, 4.368513], [-0.015982, 4.798095, 7.290067], [2.838476, 6.917294, 1.440523], [2.853853, 6.940765, 4.368513], [2.855368, 6.935458, 7.289015], [2.844916, 6.94202, 10.223737], [0.137985, 1.931002, 11.73026], [0.144521, 1.948609, 14.789872], [0.14183, 1.956802, 17.858258], [2.717439, 2.014547, 11.733962], [2.720323, 2.024743, 14.789872], [2.718026, 2.023263, 17.852058], [2.767881, 2.021608, 0.007151], [0.027554, 5.830437, 11.746078], [0.021279, 5.822645, 14.789872], [0.015274, 5.813811, 17.85478], [2.811332, 5.913101, 11.741961], [2.813325, 5.909434, 14.789872], [2.806079, 5.893548, 17.84271], [2.802539, 5.840351, -0.049913], [0.128046, 9.720167, 11.686265], [0.114281, 9.707337, 14.789872], [0.118984, 9.711792, 17.854811], [2.646956, 9.812056, 11.672533], [2.690083, 9.783471, 14.789872], [2.681965, 9.799776, 17.857897], [2.660071, 9.816545, 0.021845], [4.251568, 0.031562, 10.180543], [4.258922, 0.037594, 13.263897], [4.265023, 0.043394, 16.322097], [4.268549, 0.092022, 19.428791], [1.56672, 3.83599, 13.25517], [1.565979, 3.841297, 16.322097], [1.570709, 3.820956, 19.436816], [4.124388, 3.918377, 10.180881], [4.142446, 3.915806, 13.258582], [4.141781, 3.917431, 16.322097], [4.110629, 3.910765, 19.427502], [-1.309414, 7.835255, 13.253924], [-1.307177, 7.814649, 16.322097], [-1.323054, 7.825749, 19.371427], [1.28026, 7.956099, 10.170804], [1.270167, 7.899109, 13.252726], [1.268624, 7.890783, 16.322097], [1.273267, 7.900616, 19.374923], [-1.437614, 11.674576, 13.251332], [-1.430419, 11.688685, 16.322097], [-1.421153, 11.681725, 19.367618], [2.955288, 3.989976, 11.72563], [2.953961, 3.995037, 14.789872], [2.960492, 3.981212, 17.861178], [-0.114789, 7.748977, 11.722044], [-0.119357, 7.737042, 14.789872], [-0.115249, 7.73701, 17.856107], [-0.113029, 7.74672, -0.030963], [1.331257, 1.835382, 10.205856], [1.33197, 1.861782, 13.256453], [1.332341, 1.871003, 16.322097], [1.325398, 1.855765, 19.399926], [1.506914, 9.863045, 13.245698], [1.502263, 9.861077, 16.322097], [1.502096, 9.890048, 19.392692], [4.289091, 1.029622, 11.720727], [4.296075, 1.054039, 14.789872], [4.296105, 1.049417, 17.861856], [-1.475324, 10.657808, 11.72111], [-1.461471, 10.67804, 14.789872], [-1.459412, 10.670304, 17.844171], [-1.471762, 10.679297, -0.01867], [-0.015877, 4.809231, 10.224584], [-0.00729, 4.805862, 13.265197], [-0.009773, 4.812001, 16.322097], [-0.02294, 4.782298, 19.371812], [2.847476, 6.926109, 13.26575], [2.844377, 6.920079, 16.322097], [2.838184, 6.901069, 19.373633]]}}, "run_times": ["r²SCAN relaxation of a strained layer in the DFT code (20 atoms): 21 s on 16 vCPUs (AMD EPYC).", "r²SCAN bands and permittivity of a strained layer in the DFT code (20 atoms): 43 s on 16 vCPUs (AMD EPYC).", "r²SCAN, HSE06, dielectric-dependent hybrid and spin–orbit levels of a strained layer in the DFT code (20 atoms): 87 s on 16 vCPUs (Intel Xeon).", "r²SCAN relaxation of a strained layer in the DFT code (20 atoms): 20 s on 16 vCPUs (AMD EPYC).", "r²SCAN bands and permittivity of a strained layer in the DFT code (20 atoms): 316 s on 16 vCPUs (AMD EPYC).", "r²SCAN, HSE06, dielectric-dependent hybrid and spin–orbit levels of a strained layer in the DFT code (20 atoms): 64 s on 16 vCPUs (AMD EPYC).", "r²SCAN relaxation of the superlattice (140 atoms): 131 s on 16 vCPUs (AMD EPYC)."]}